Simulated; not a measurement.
{"formula": "CuGaMo2O8", "space_group": "C2/c", "property": "relaxed structure and formation energy", "method": {"name": "r²SCAN", "program": "dft", "known_error": "On oxides and halides in our tests, it missed measured formation enthalpies by 0.07 eV per atom and volumes by 1% on average. Its competing phases and elements may have used any of our builds. Put on one zero, their energies agreed within 0.13 meV per atom in nine of ten, but about one magnetic run in fifty ended in another state."}, "notes": ["A learned potential took the relaxation's first steps, and DFT finished it. No distortion of lower symmetry was looked for, except any that an order of spins or orbitals brings, so the crystal may be unstable against one.", "The hull is built from a list of measured and predicted phases of these elements, in the same method. Most of those were relaxed by a learned potential and then loosely by DFT, which in a few left the potential's cell as it was.", "In our tests the cohesive energies of 22 transition metals missed by 0.4 eV per atom on average, and a compound carries its elements' errors in proportion.", "A label such as O1 counts that element's sites, in the structure's order.", "The formation energy is relative to fcc Cu, α-Ga, bcc Mo and O₂ molecules.", "Our list of phases has no other structure of this formula, so none was compared.", "r²SCAN binds monovalent Cu in oxides too weakly against divalent Cu and the metal, by about 0.1 eV for each Cu atom in our test against measurement. So it makes Cu₂O unstable against CuO and Cu, though the real one is stable.", "r²SCAN puts Cu's and Ag's filled d levels too high, so such a compound's gap is typically 0.8 to 1.5 eV too narrow, and can close."], "caution": "Some of these results are doubtful; see the notes after them.", "structure": {"cell": {"a": 9.187, "b": 11.347, "c": 4.879, "beta": 90.19}, "sites": [["Cu", "4e", 0, 0.1611, 0.25], ["Ga", "4e", 0, 0.6634, 0.25], ["Mo", "8f", 0.2478, 0.0927, 0.7475], ["O", "8f", 0.1186, 0.3164, 0.0832], ["O", "8f", 0.1203, 0.195, 0.6037], ["O", "8f", 0.1355, 0.4406, 0.5754], ["O", "8f", 0.142, 0.0501, 0.0567]], "relaxed_in": "r²SCAN", "before_relaxation": {"source": "a guess, made by putting other elements into another crystal's structure, and relaxing or resizing it with learned potentials", "space_group": "C2/c", "cell": {"a": 9.173, "b": 11.345, "c": 4.879, "beta": 90.01}, "sites": [["Cu", "4e", 0, 0.1632, 0.25], ["Ga", "4e", 0, 0.6626, 0.25], ["Mo", "8f", 0.2468, 0.0932, 0.7471], ["O", "8f", 0.1183, 0.3164, 0.084], ["O", "8f", 0.1197, 0.1962, 0.6038], ["O", "8f", 0.1362, 0.441, 0.5739], ["O", "8f", 0.1416, 0.0506, 0.0577]]}}, "values": {"formation_energy_eV_per_atom": -1.89, "energy_above_hull_meV_per_atom": 0, "cohesive_energy_eV_per_atom": 5.28, "band_gap_eV": 0.54, "gap_is_direct": false, "least_direct_gap_eV": 0.73, "density_g_per_cm3": 5.92, "volume_Å3_per_atom": 10.6, "magnetic_order": "none", "dimensions_of_bonding": 3, "is_polar": false, "nearest_neighbours_Å": {"Mo–O": 1.79, "Ga–O": 1.92, "Cu–O": 2.05}, "neighbours": {"Cu": "6 O (2 at 2.05, 2 at 2.08 and 2 at 2.23 Å) [CuO₆ octahedron, angles 75 to 104°]", "Ga": "6 O (2 at 1.92, 2 at 1.97 and 2 at 2.08 Å) [GaO₆ octahedron, angles 79 to 104°]", "Mo": "6 O at 1.79 to 2.21 Å [MoO₆ octahedron, uneven bonds, angles 75 to 105°]", "O1 and O2": "1 Mo at 1.79 to 1.80 Å, 1 Ga at 1.97 to 2.08 Å and 1 Cu at 2.08 to 2.23 Å", "O3": "1 Ga at 1.92 Å and 2 Mo at 1.95 and 2.21 Å", "O4": "2 Mo at 1.86 and 2.11 Å and 1 Cu at 2.05 Å"}, "shortest_distances_of_other_pairs_Å": {"Cu–Ga": 3.15, "Mo–Mo": 3.22, "Cu–Mo": 3.41, "Ga–Mo": 3.46}, "lowest_mixture_of_other_formulas": [{"formula": "Mo9O26", "space_group": "P2/c", "share_of_atoms": 0.53, "formation_energy_eV_per_atom": -2.093, "structure_is_from": "the Materials Project"}, {"formula": "CuGaO2", "space_group": "R-3m", "share_of_atoms": 0.212, "formation_energy_eV_per_atom": -1.509, "structure_is_from": "the Materials Project"}, {"formula": "CuMoO4", "space_group": "P-1", "share_of_atoms": 0.182, "formation_energy_eV_per_atom": -1.65, "structure_is_from": "the Materials Project"}, {"formula": "Ga2O3", "space_group": "C2/m", "share_of_atoms": 0.076, "formation_energy_eV_per_atom": -2.087, "structure_is_from": "the Materials Project"}], "energy_above_that_mixture_meV_per_atom": -1}, "notes_on_the_results": {"notes": ["With a gap as narrow as this crystal's, r²SCAN can put the wrong valley lowest, as it does in Ge.", "Through its 6 O, Cu shares edges with 2 Ga, and corners with 8 Mo. Through its 6 O, Ga shares edges with 2 Cu, and corners with 8 Mo. Through its 6 O, Mo shares edges with 2 Mo, and corners with 4 Cu and 4 Ga.", "The relaxed crystal is itself among the listed phases, one built by analogy with a form of CuInMo₂O₈.", "No lower state came from starting with parallel or opposed spins.", "The band gap is indirect, from a point near k = (0.67, 0, 0.49) to the zone-boundary point k = (0, 1, 0). The least direct gap lies at a point near k = (0.72, 0.06, 0.33). Here k is in the reciprocal axes of the conventional cell."]}, "run_times": {"relaxation_and_ground_state": ["The learned potential PET-MAD, first guess at the structure, which DFT may not use (24 atoms): 15 s on 4 vCPUs (AMD EPYC).", "r²SCAN single point, 4 runs (24 atoms): from 11 s (45 k-points, spin-polarised) to 18 s (192 k-points) on 16 vCPUs (AMD EPYC), summing to 54 s.", "r²SCAN single point (24 atoms, 54 k-points, light settings): 13 s on 4 vCPUs (AMD EPYC).", "r²SCAN relaxation (24 atoms, 80 k-points, 6 steps): 14 s on 16 vCPUs (AMD EPYC).", "r²SCAN single point with band energies, 3 runs (24 atoms, 120 k-points): from 10 s (bands at 10 k-points) to 17 s (bands at 132 k-points) on 16 vCPUs (AMD EPYC), summing to 40 s.", "Together these used 31 vCPU-minutes."]}}